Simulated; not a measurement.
{"material": "A free film of hexagonal (P-3m1) La2O3 with (0001) faces, 4 layers of cations thick, in a 2×2 cell, at its crystal's own lattice, with 1 × (O replaced by 2 F) on each face of the cell", "series": ["A free film of hexagonal (P-3m1) La2O3 with (0001) faces, 4 layers of cations thick, in a 2×2 cell, at its crystal's own lattice, with both faces ended alike. What changes is the ending.", "A free film of hexagonal (P-3m1) La2O3 with (0001) faces, 4 layers of cations thick, in a 2×2 cell, at its crystal's own lattice, with n × (O replaced by 2 F) on each face of the cell. What changes is the number n."], "method": "Plane-wave PAW DFT in VASP 6.6.1, with static nuclei and a 600 eV cutoff, on a neutral periodic film of La16O22F4 with 14 Å of vacuum and a dipole correction. It was cut from the crystal's r²SCAN+rVV10 structure (indexed on a cell of 3.927, 3.927 and 6.079 Å at 90.0°, 90.0° and 120.0°), with a face of 7.855 × 7.855 Å at 60.0°. Energies are on a 1×2 k-mesh that is shifted off Γ. Levels are on a 2×2 one with Γ, which can miss a band's edge, and so are HSE06's energies, as differences from r²SCAN+rVV10's. One-shot HSE06 is HSE06's energy and levels on r²SCAN+rVV10's orbitals, without self-consistency. There is no vibrational energy, substrate or electrode. The learned potential PET-MAD, with an electrostatic term of ours, relaxed 429 arrangements of a face on 1 cut of the crystal, with the inside held, and then 96 whole films. It also relaxed 2 starts made from the forms that like films take at another thickness or strain, in a smaller cell or in a like compound. With steps from PET-MAD, r²SCAN+rVV10 relaxed 3 structures, and this is the lowest that keeps the phase. The others ended -0.26 and -0.33 eV from it. No larger cell was searched, and no other phase unless this film or a like one fell into it. Its cations were cut only as they can be in the face's smallest cell. Every atom was free, with no symmetry. The other functionals' values are single points on that structure and on its crystal's. By our own marks, a film keeps its phase if at most a twentieth of its middle layers' bonds break, as few are new, and as vectors they lie within 0.35 Å of the crystal's on average. A bond that moves by over 1.2 Å counts as broken.", "known_errors": ["We have no measured energy for this sort of ending.", "The crystals' ionisation energies in HSE06, one-shot or self-consistent, against 9 from photoemission on oxides and GaN: 7% off on average (our mark is 10%), and 3 are too large in size; the changes between them are 71% off (mark 50%), and 24 of 27 go the right way. This missed our marks.", "A search with twice the effort, from another seed, found a lower form, by over 0.02 J/m², in 3 of 34 films with an ending or moved ions that keep their phase. The largest gain was 0.09 J/m², or 8% of their mean surface energy.", "The records give the forms so found, but a film with no such start may have missed as much.", "In PBEsol, Quantum ESPRESSO's energies for each area differ from VASP's by 1.1% on average, in 82 of our bare films.", "On average over the 28 of our bare La2O3 films that had both, one-shot HSE06 differs from self-consistent HSE06 by 0.1% in the energy for each area, +0.13 eV (+2.4%) in the ionisation energy and +0.15 eV (+3.5%) in the gap."], "doubts": ["Some of these results are doubtful; see the notes after them."], "thickness_at_the_crystal's_density_nm": 1.22, "r²SCAN+rVV10_phase": "Of the 80 bonds that its middle has as cut, it has broken 0, and it has made 0 new. As vectors they lie 0.28 Å from the crystal's. The coordination there is 5.8. So it keeps its phase. It is only metastable, as another film that was found lies 0.33 eV a cell (21 meV per cation) lower in r²SCAN+rVV10, at the same lattice. Of the 80 bonds that that one's middle has as cut, it has broken 8, and it has made 2 new. As vectors they lie 0.43 Å from the crystal's. The coordination there is 5.8. So it has left its phase, as it was cut. Of the compound's crystals that we calculated, each turned and strained to fit, the nearest to its middle is hexagonal (P-3m1), with the atoms a root-mean-square 0.39 Å off. That is no close fit.", "energies": {"about": "The film's energy over that of its crystal and the gases, for the area of its two faces, so it's their mean. The cell takes up 4 HF and gives off 2 H2O, as free molecules at 0 K.", "surface_energy_J_per_m2": {"r²SCAN+rVV10": 0.25, "r²SCAN": 0.087, "PBEsol": 0.14, "LDA": 0.209, "one-shot HSE06": 0.058, "HSE06": 0.059, "spread_as_percent_of_the_main_value": 77}, "the_compound's_usual_phase": "hexagonal (P-3m1)", "the_film's_energy_over_that_phase's_crystal_and_the_gases_meV_per_cation": {"r²SCAN+rVV10": 104.4, "r²SCAN": 36.4, "PBEsol": 58.3, "LDA": 87.1, "one-shot HSE06": 24.1, "HSE06": 24.5}, "coverage": "1.87 × (O replaced by 2 F) per nm²", "energy_of_the_change_from_the_bare_film_eV": {"for": "each (O replaced by 2 F)", "r²SCAN+rVV10": -2.411, "r²SCAN": -2.348, "PBEsol": -2.182, "LDA": -2.527, "one-shot HSE06": -2.216, "HSE06": -2.221, "methods_agree_on_the_sign": "yes"}}, "r²SCAN+rVV10_stress": {"about": "The film's stress beyond its crystal's, as the mean of its two faces. It's positive where a face would shrink, and x is along the cell's first axis.", "surface_stress_N_per_m": {"xx": 0.8, "yy": 0.7, "xy": 0.05}}, "levels_eV": {"the_top's_vacuum_over_the_bottom's": {"r²SCAN+rVV10": 0.07, "r²SCAN": 0.07, "PBEsol": 0.06, "LDA": 0.06, "HSE06": 0.07}, "about_the_edges": "Against the vacuum beside each face. The film's own edges are its last filled and first empty levels, wherever in the film they lie. The crystal's edges are those of the bulk, placed by the mean potential at the middle layers' cations, so they leave out surface states and confinement.", "the_film's_own_edges": {"r²SCAN+rVV10": {"top": {"ionisation_energy": 5.74, "electron_affinity": 1.65}, "bottom": {"ionisation_energy": 5.67, "electron_affinity": 1.58}, "gap": 4.09}, "one-shot HSE06": {"top": {"ionisation_energy": 6.46, "electron_affinity": 1.32}, "bottom": {"ionisation_energy": 6.39, "electron_affinity": 1.25}, "gap": 5.14}, "HSE06": {"top": {"ionisation_energy": 6.38, "electron_affinity": 1.44}, "bottom": {"ionisation_energy": 6.3, "electron_affinity": 1.37}, "gap": 4.94}}, "the_crystal's_edges": {"r²SCAN+rVV10": {"top": {"ionisation_energy": 5.75, "electron_affinity": 1.5}, "bottom": {"ionisation_energy": 5.68, "electron_affinity": 1.43}, "gap": 4.25}, "one-shot HSE06": {"top": {"ionisation_energy": 6.47, "electron_affinity": 0.97}, "bottom": {"ionisation_energy": 6.4, "electron_affinity": 0.9}, "gap": 5.5}, "HSE06": {"top": {"ionisation_energy": 6.39, "electron_affinity": 0.99}, "bottom": {"ionisation_energy": 6.32, "electron_affinity": 0.91}, "gap": 5.4}}, "change_in_the_crystal's_ionisation_energy_from_the_bare_film_as_the_faces'_mean": {"r²SCAN+rVV10": 0.05, "one-shot HSE06": 0.03, "HSE06": 0.06, "methods_agree_on_the_sign": "too close to tell"}}, "r²SCAN+rVV10_structure": {"about": "Coordinations are Hoppe's effective ones, with their weighted bond lengths. An anion's charge is Bader's, with its hydrogens'. A face's anions are those down to 1.2 Å under its outer layer of cations.", "space_group_within_0.05_A": "P1", "its_cut_leaves_two_like_faces": true, "the_crystal": {"coordination": 6.0, "bond_A": 2.45, "bader_charge_e": 2.08, "anions": ["8 O on 4 cations at 2.38 Å, -1.36 e", "4 O on 6 cations at 2.71 Å, -1.43 e"]}, "layers_of_cations_from_the_top": {"coordination": [5.4, 5.8, 5.8, 5.2], "bond_A": [2.438, 2.432, 2.43, 2.415], "bader_charge_e": [2.12, 2.07, 2.08, 2.12]}, "spacings_between_them_A": [2.968, 3.154, 2.961], "their_changes_from_the_crystal's_percent": [-0.5, 1.8, -0.7], "each_face's_anions_and_any_foreign_ones_inside": {"top": ["2 F on 3 cations at 2.54 Å, -0.82 e", "2 O on 3 cations at 2.33 Å, -1.36 e", "1 O on 4 cations at 2.41 Å, -1.35 e"], "bottom": ["2 F on 3 cations at 2.56 Å, -0.83 e", "2 O on 3 cations at 2.29 Å, -1.33 e", "1 O on 4 cations at 2.40 Å, -1.36 e"]}, "cell_A": [[7.855, 0.0, 0.0], [3.927, 6.803, 0.0], [0.0, 0.0, 25.9]], "fractional_positions": {"F": "0.0317 0.9713 0.7301; 0.8190 0.8092 0.7087; 0.6647 0.1713 0.2900; 0.0336 0.4480 0.2699", "O": "0.3352 0.3322 0.7116; 0.8280 0.3566 0.6984; 0.3464 0.8292 0.6687; 0.0272 0.5074 0.6258; 0.5115 0.4536 0.6233; 0.5346 0.0274 0.6211; 0.9683 0.0145 0.6158; 0.6610 0.6646 0.5487; 0.1731 0.1587 0.5385; 0.1776 0.6678 0.5371; 0.6653 0.1710 0.5310; 0.8367 0.8239 0.4743; 0.8426 0.3340 0.4678; 0.3243 0.3345 0.4627; 0.3363 0.8328 0.4600; 0.9678 0.9817 0.3866; 0.5601 0.9705 0.3847; 0.9721 0.5354 0.3834; 0.5313 0.4706 0.3788; 0.1752 0.1567 0.3385; 0.1837 0.6704 0.3080; 0.6475 0.6755 0.3009", "La": "0.1616 0.1685 0.6854; 0.6721 0.1686 0.6826; 0.1779 0.6539 0.6826; 0.6784 0.6502 0.6619; 0.3221 0.8394 0.5663; 0.8347 0.8447 0.5640; 0.3432 0.3282 0.5632; 0.8358 0.3167 0.5606; 0.6764 0.6674 0.4455; 0.1554 0.6713 0.4436; 0.1649 0.1686 0.4395; 0.6710 0.1595 0.4385; 0.3502 0.8151 0.3388; 0.8422 0.8157 0.3242; 0.3170 0.3484 0.3238; 0.8371 0.3534 0.3230"}}, "notes_on_the_results": {"doubts": ["No barrier towards the lower film was calculated, so this one may only rest on a shoulder on the way there."]}, "run_times": ["a crystal's r²SCAN+rVV10 relaxation in VASP, with steps from PET-MAD (5 atoms): 461 s on 8 vCPUs (AMD EPYC).", "a search of the faces with the learned potential PET-MAD, 5 runs (10 to 42 atoms): 46 to 237 s each on 16 vCPUs (AMD EPYC, Intel Xeon).", "a film's r²SCAN+rVV10 relaxation in VASP, with steps from PET-MAD (10 atoms): 362 s on 8 vCPUs (AMD EPYC).", "a film's r²SCAN+rVV10 relaxation in VASP, with steps from PET-MAD, 6 runs (42 atoms): 1,324 to 2,393 s each on 16 vCPUs (AMD EPYC, Intel Xeon).", "relaxations with the learned potential PET-MAD, 2 runs (42 atoms): 54 to 55 s each on 8 vCPUs (AMD EPYC, Intel Xeon).", "a film's single points in VASP, in r²SCAN+rVV10, r²SCAN, PBEsol and the LDA, with Bader's charges by critic2 (42 atoms): 1,135 s on 16 vCPUs (Intel Xeon).", "a film's one-shot HSE06 single point in VASP, after one in r²SCAN+rVV10 (42 atoms): 999 s on 16 vCPUs (Intel Xeon).", "a film's HSE06 single point in VASP, after one in r²SCAN+rVV10 (42 atoms): 9,815 s on 32 vCPUs (AMD EPYC).", "a crystal's single points in VASP, in r²SCAN+rVV10, r²SCAN, PBEsol and the LDA, with Bader's charges by critic2, 3 runs (5 to 20 atoms): 153 to 705 s each on 8 vCPUs (AMD EPYC).", "a crystal's one-shot HSE06 single point in VASP, after one in r²SCAN+rVV10 (20 atoms): 252 s on 16 vCPUs (AMD EPYC).", "a crystal's HSE06 single point in VASP, after one in r²SCAN+rVV10 (20 atoms): 3,381 s on 32 vCPUs (AMD EPYC).", "a crystal's one-shot HSE06 single point in VASP, after one in r²SCAN+rVV10, 2 runs (5 atoms): 136 to 155 s each on 8 vCPUs (AMD EPYC).", "a crystal's HSE06 single point in VASP, after one in r²SCAN+rVV10, 2 runs (5 atoms): 1,448 to 2,116 s each on 16 vCPUs (AMD EPYC).", "a film's single points in VASP, in r²SCAN+rVV10, r²SCAN, PBEsol and the LDA, with Bader's charges by critic2 (10 atoms): 293 s on 8 vCPUs (AMD EPYC).", "a film's one-shot HSE06 single point in VASP, after one in r²SCAN+rVV10 (10 atoms): 175 s on 8 vCPUs (AMD EPYC).", "a film's HSE06 single point in VASP, after one in r²SCAN+rVV10 (10 atoms): 1,427 s on 16 vCPUs (AMD EPYC).", "a molecule's r²SCAN+rVV10 relaxation in VASP, and its single points in the other functionals, 2 runs (2 to 3 atoms): 457 to 496 s each on 16 vCPUs (AMD EPYC)."]}